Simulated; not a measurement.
{"film": "amorphous In–Zn oxide (In:Zn = 1:3)", "defect": "an oxygen vacancy", "method": "Plane-wave PAW DFT in VASP 6.6.1, with the potentials In_d, Ga_d_GW, Zn, O and H, at 450 eV, in a periodic amorphous cell of about 72 metal atoms, made self-consistent at the one k-point (¼, ¼, ¼). Each run begins with a rough one in PBEsol, which in a charged cell gives a BRMIX warning, as it starts from neutral atoms. Every run is a single point at a structure that r²SCAN relaxed in our DFT code, in a cell that a learned potential had quenched. A defect's structure is a minimum from a search about one site. It needn't be the lowest there, nor its charge the stable one. The cell has one defect for about 100 O, and a uniform background cancels any charge. Its O are matched to the perfect film's by the least movement, which also names any vacant site, and a distance from the defect is from the nearest of that site and its H. The O K edge is the absorption of X-rays by one O's 1s electron, in the dipole approximation, as the mean of three polarisations. The cell is made self-consistent, without spin, with a whole 1s electron or half of one taken from that O and from the cell, in the meta-GGA r²SCAN or LAK. With that density held, the empty levels are found at four special k-points. A line's energy is its level, plus the cost in total energy of the whole hole in the same functional, plus one constant for each method, which puts crystalline ZnO's highest peak at 537.6 eV, the median of seven published spectra, which span 1.1 eV. Lines are Gaussians, 1 eV wide at half height, and there are no vibrations or excitations of a second electron. Everything is for 528 to 548 eV. The edge is where the cross-section first reaches 0.25 Mb, the mean energy is weighted by it, and a peak is a maximum that stands out by 3% of the highest. An initial-state shift is the depth of r²SCAN's 1s level with no hole, less the mean in the perfect cell. For that, the levels of the half of the atoms that lie furthest from the defect are aligned with the perfect cell's. The O is the hydroxyl's, or at a vacancy the one within 4 Å whose level the vacancy changes most, up or down. It's compared with the O at the same site of the perfect film. A film's spectrum would be the mean over all its O. The initial-state shifts aren't corrected for the charged defect's periodic images or background. In, Ga and Zn count as bonded to O within 2.65, 2.35 and 2.5 Å, and to H within 2.45, 2.2 and 2.25, and H to O within 1.3.", "film's_making": "The film is modelled by 7 cubic, periodic and stoichiometric cells of 153 atoms, with no surface and no hydrogen of their own. A learned potential cooled each from a melt, at 30 K/ps from 1,900 to 700 K, at no pressure. Most compositions were cooled more slowly, but those like this one then tend to crystallise. 3 more of this film's cells were dropped for beginning to crystallise. r²SCAN relaxed the cells to zero pressure, though a cube keeps a shear stress of about 1 GPa, and aged them: it put a vacancy (neutral, and +2) or a proton at each O, or a hydride beside each metal atom, relaxed, undid that and relaxed again, and kept any form that was over 0.04 eV lower with no O–O or metal–metal bond. A wider search can still find lower ones. A sputtered or ALD film isn't made so, and its structure may differ.", "known_errors": "At three sites in r²SCAN with a whole hole, a 3×3×3 mesh in place of the four k-points changed the cross-section by 1% on average, and moved the edge and peaks by at most 0.1 eV, though a faint peak can come or go. No larger cell was tried, and no second code has repeated a spectrum.", "lab_check": "Six measured peaks of crystalline β-Ga₂O₃, In₂O₃ and Mg(OH)₂ were compared with our nearest ones. On the scale that we had fixed beforehand, from the highest peaks of ZnO and MgO, r²SCAN's with a whole hole were 1.0 eV off on average, or 30% of the peaks' spacing, which misses our bar of 15%. That matched different peaks of MgO, so after seeing the spectra we set the scale here on ZnO alone. On it the miss is 0.5 eV (15%) with a whole hole in either functional, which is no fresh test. Half a hole does as well on the oxides, but gives no separate first peak in the hydroxide. The heights weren't checked, and we found no measured spectrum of a film like these or of a defect.", "series": "O K edges: oxygen vacancies in amorphous In–Zn oxide (In:Zn = 1:3)", "cell": {"name": "cell 4, site 100, from a later search", "atoms_with_no_defect": "In18 Zn54 O81", "side_Å": 12.36, "film's_density_g/cm³": 6.03}, "charge": "+2", "metals_about_the_vacant_site_in_the_perfect_film": "InZn3", "atoms_within_4_Å_of_the_defect_or_described_below,_by_their_numbers_in_this_cell,_xyz_in_Å": "the vacant site: 0.00 0.00 0.00; O 126: 0.91 1.18 -1.22; Zn 27: 0.92 -0.61 -1.99; In 10: -1.14 1.92 -0.58; O 96: -1.54 1.27 1.50; Zn 39: 1.62 -1.41 1.46; Zn 63: -1.45 -0.61 2.21; Zn 68: 1.92 1.90 0.41; O 146: -0.26 -2.22 -1.59; O 110: -2.23 0.41 -1.73; O 116: 2.63 0.22 1.16; O 89: 0.19 -1.66 2.60; O 131: -2.45 -1.72 0.95; In 11: -2.37 -1.78 -1.29; O 120: 0.35 3.22 0.37; Zn 18: -0.31 2.82 2.25; O 112: 2.71 -2.45 0.30; O 80: 0.00 -0.46 -3.79; O 124: 2.69 -1.26 -2.50; In 8: 1.12 3.01 -2.31", "O": "atom 126", "is": "the most changed O within 4 Å", "neighbours_(and_how_many_O_each_metal_has)": "Zn at 1.95 Å (4 O), Zn at 2.05 Å (5 O), In at 2.14 Å (4 O), In at 2.27 Å (6 O)", "from_the_defect_Å": 1.93, "in_the_perfect_film": "Zn at 1.98 Å (4 O), Zn at 1.98 Å (4 O), In at 2.07 Å (5 O), Zn at 2.14 Å (5 O)", "moved_from_there_Å": 0.98, "initial-state_shift_in_r²SCAN_eV": 0.45, "of_which_the_change_from_the_perfect_film_eV": 0.88, "absorption_in_the_perfect_film": {"cross-section_in_Mb_at_every_0.5_eV_from_528_eV": {"r²SCAN, whole hole": "0.00 0.00 0.00 0.00 0.01 0.04 0.09 0.19 0.29 0.40 0.51 0.63 0.78 0.90 0.98 0.97 0.88 0.77 0.81 0.85 0.78 0.72 0.73 0.68 0.62 0.59 0.55 0.47 0.40 0.36 0.34 0.32 0.32 0.34 0.34 0.35 0.35 0.34 0.34 0.35 0.36", "r²SCAN, half a hole": "0.00 0.00 0.00 0.01 0.03 0.07 0.14 0.23 0.32 0.43 0.52 0.61 0.72 0.88 0.97 0.98 0.88 0.92 1.05 1.05 0.97 0.91 0.84 0.79 0.81 0.83 0.77 0.63 0.53 0.46 0.41 0.40 0.42 0.41 0.40 0.39 0.38 0.39 0.40 0.41 0.42", "LAK, whole hole": "0.00 0.00 0.00 0.00 0.01 0.04 0.10 0.19 0.29 0.39 0.50 0.62 0.76 0.89 0.97 0.94 0.86 0.75 0.78 0.81 0.74 0.69 0.70 0.66 0.60 0.57 0.53 0.46 0.39 0.35 0.33 0.31 0.31 0.33 0.33 0.34 0.34 0.34 0.34 0.34 0.35"}, "peaks_in_eV_(and_Mb)": {"r²SCAN, whole hole": "535.2 (0.99), 537.4 (0.85)", "r²SCAN, half a hole": "535.3 (0.99), 537.2 (1.07), 540.4 (0.83)", "LAK, whole hole": "535.1 (0.97), 537.3 (0.81)"}, "edge_eV": {"r²SCAN, whole hole": 531.79, "r²SCAN, half a hole": 531.63, "LAK, whole hole": 531.81}, "mean_energy_eV": {"r²SCAN, whole hole": 538.57, "r²SCAN, half a hole": 538.79, "LAK, whole hole": 538.55}}, "absorption_with_the_defect": {"cross-section_in_Mb_at_every_0.5_eV_from_528_eV": {"r²SCAN, whole hole": "0.00 0.00 0.00 0.00 0.00 0.02 0.08 0.23 0.50 0.74 0.83 0.86 0.93 1.02 0.97 0.81 0.72 0.68 0.61 0.51 0.47 0.49 0.47 0.45 0.48 0.51 0.53 0.53 0.50 0.46 0.43 0.40 0.39 0.42 0.44 0.41 0.36 0.35 0.36 0.35 0.33", "r²SCAN, half a hole": "0.00 0.00 0.00 0.00 0.01 0.05 0.13 0.31 0.55 0.75 0.85 0.91 1.01 1.12 1.07 0.94 0.91 0.89 0.75 0.64 0.63 0.58 0.54 0.57 0.61 0.64 0.65 0.64 0.58 0.53 0.50 0.48 0.50 0.52 0.50 0.44 0.41 0.42 0.41 0.38 0.37", "LAK, whole hole": "0.00 0.00 0.00 0.00 0.00 0.02 0.09 0.26 0.56 0.79 0.84 0.85 0.90 1.00 0.96 0.79 0.70 0.65 0.56 0.46 0.44 0.47 0.46 0.44 0.45 0.48 0.50 0.50 0.48 0.45 0.42 0.39 0.38 0.41 0.44 0.41 0.35 0.34 0.35 0.34 0.32"}, "peaks_in_eV_(and_Mb)": {"r²SCAN, whole hole": "534.6 (1.03), 541.1 (0.53), 544.9 (0.44)", "r²SCAN, half a hole": "534.6 (1.12), 541.1 (0.65), 544.5 (0.52)", "LAK, whole hole": "534.6 (1.01), 541.1 (0.51), 545.0 (0.44)"}, "edge_eV": {"r²SCAN, whole hole": 531.54, "r²SCAN, half a hole": 531.36, "LAK, whole hole": 531.47}, "mean_energy_eV": {"r²SCAN, whole hole": 538.43, "r²SCAN, half a hole": 538.51, "LAK, whole hole": 538.37}}, "change_from_the_perfect_film_eV": {"edge": {"r²SCAN, whole hole": -0.25, "r²SCAN, half a hole": -0.27, "LAK, whole hole": -0.33}, "mean energy": {"r²SCAN, whole hole": -0.13, "r²SCAN, half a hole": -0.29, "LAK, whole hole": -0.18}}, "run_times": ["r²SCAN ground state, with core levels and field gradients, in VASP, 2 runs (152 to 153 atoms): 417 to 566 s each on 16 vCPUs (AMD EPYC).", "r²SCAN single point with a core hole, and its absorption at that density, in VASP, 2 runs (152 to 153 atoms): 1,600 to 2,088 s each on 16 vCPUs (AMD EPYC).", "r²SCAN single point with half a core hole, and its absorption at that density, in VASP, 2 runs (152 to 153 atoms): 875 to 1,629 s each on 16 vCPUs (AMD EPYC).", "LAK single point with a core hole, and its absorption at that density, in VASP, 2 runs (152 to 153 atoms): 1,586 to 1,664 s each on 16 vCPUs (AMD EPYC).", "LAK ground state, with core levels and field gradients, in VASP, 2 runs (152 to 153 atoms): 352 to 448 s each on 16 vCPUs (AMD EPYC)."]}